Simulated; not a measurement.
{"formula": "Rb2WMoN4", "space_group": "I-4", "property": "band gap", "method": {"name": "HSE06, without phonons or spin–orbit coupling", "program": "dft", "known_error": "In our tests HSE06 left no gap in two magnets that are measured to have one of about 1 eV or more."}, "notes": ["The calculation keeps the crystal's symmetry, so it could miss a gap that needs orbitals or charges to order, or atoms to pair.", "Spin–orbit coupling, which is left out, can open a gap in a partly filled 4d or 5d shell.", "An atomic sphere holds only a third to three quarters of a 4d or 5d ion's spin."], "caution": "The crystal's structure or ground state is in some doubt; see the notes after the results.", "values": {"band_gap_eV": 0.0, "sizes_of_the_largest_moments_within_atomic_spheres_μB": {"Mo": 0.14}}, "structure": {"cell": {"a": 6.001, "c": 8.622}, "sites": [["Rb", "2a", 0, 0, 0], ["Rb", "2c", 0, 0.5, 0.25], ["W", "2b", 0, 0, 0.5], ["Mo", "2d", 0, 0.5, 0.75], ["N", "8g", 0.0628, 0.2493, 0.6242]], "relaxed_in": "r²SCAN", "starting_structure": "a calculated one from the Open Quantum Materials Database"}, "ground_state": {"method": "r²SCAN", "program": "dft", "energy_above_hull_meV_per_atom": 65, "band_gap_eV": 0.0, "band_gap_with_spin_orbit_eV": 0.0, "magnetic_order": "ferromagnetic", "kind_of_order_is_decided_in_this_method": false}, "notes_on_the_results": {"notes": ["Neither spin has a gap at the Fermi level in HSE06.", "The remaining notes are on the crystal's structure and ground state.", "The magnetic order is undecided, since the lowest states are too close to rank with confidence. DFT often gives a metal weak moments that the real one lacks, so this one's may not be real."]}, "run_times": {"this_property": ["HSE06 single point with band energies, 2 runs (8 atoms, 5×5×5 k-mesh, bands at 8 k-points, spin-polarised): 26 to 70 s each on 16 vCPUs.", "PBEsol+U single point, 4 runs (8 atoms, 16 k-points, spin-polarised): 7 to 15 s each on 4 vCPUs (Intel Xeon), summing to 42 s.", "PBEsol+U search for the lowest filling of the orbitals (8 atoms, 16 k-points, spin-polarised, light settings): 6 s on 4 vCPUs (Intel Xeon).", "Together these used 29 vCPU-minutes."]}}